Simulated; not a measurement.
{"formula": "SrCaMnTe3", "space_group": "Cmcm", "property": "phonon spectrum", "method": {"name": "harmonic phonons by finite displacements in r²SCAN+rVV10", "program": "Our DFT code for the forces and phonopy 4.13 for the interpolation, with our own scripts for the force constants and sums", "known_error": "In our tests of r²SCAN, 11 of 136 crystals with a measured structure had an imaginary mode, and in 7 crystals whose lowest mode was at 20i to 73i cm⁻¹, VASP's lay within 9 cm⁻¹ of it."}, "notes": ["The force constants are from frozen waves at 8 distinct wavevectors, on a superlattice that is at least 8 Å across.", "Its magnetic state has less symmetry than its space group, as has any distortion that comes with it, which can split modes, and where it makes two kinds of one named point, the softer is listed.", "The LO–TO splitting is from Born charges and ε∞ found by perturbation theory in our DFT code with PBEsol+U, on the crystal as relaxed in PBEsol+U, with a U of 3.9 eV on Mn, so the longitudinal modes and the highest frequency are less sure than the rest.", "The optical frequencies at Γ are without the shift of the longitudinal modes.", "The zone's boundary is listed only where a wave doubles the cell.", "The dispersion's lines are in the reciprocal axes of the conventional cell, and run from Γ up to the wave that doubles the primitive cell. A point with * is interpolated, which is least sure for the lowest branches, and can make a real mode imaginary. At ζ = 0 the longitudinal modes have their shift for that direction. On a superlattice under 10 Å across, a low mode with * can be off by half or more, as one was in our test of HfVGe. The moments make some equivalent directions unlike. Each line is only one of those, and its indices don't say which.", "A negative frequency is an imaginary one.", "Wavevectors q are in the reciprocal axes of the conventional cell. After ≡ comes the shortest equivalent one.", "The values leave out spin–orbit coupling.", "The remaining notes are on the crystal's structure and ground state.", "Without a U, the gap in r²SCAN+rVV10 of a compound with moments on an open d shell can be several times too narrow.", "With spin–orbit coupling a gap in r²SCAN+rVV10 is usually too narrow, so it needn't be nearer the real one than the gap without.", "r²SCAN+rVV10 can choose the wrong magnetic order, or give one to a crystal that really has none."], "caution": "Some of these results are doubtful; see the notes after them.", "structure": {"cell": {"a": 4.447, "b": 14.626, "c": 11.74}, "sites": [["Sr", "4c", 0, 0.2426, 0.25], ["Ca", "4a", 0, 0, 0], ["Mn", "4c", 0, 0.528, 0.25], ["Te", "4c", 0, 0.9175, 0.25], ["Te", "8f", 0, 0.3572, 0.5706]], "relaxed_in": "r²SCAN+rVV10", "starting_structure": "a calculated one from the Open Quantum Materials Database"}, "values": {"has_imaginary_modes": true, "most_imaginary_frequency_cm-1": -20, "most_imaginary_at": "q = (1, 0, 0) ≡ (0, 1, 0)", "highest_frequency_cm-1": 227, "optical_frequencies_at_gamma_cm-1": [30, 40, 49, 50, 58, 75, 76, 76, 80, 84, 84, 90, 92, 96, 101, 102, 108, 113, 116, 120, 123, 160, 164, 164, 166, 173, 175, 177, 199, 200, 205, 211, 218], "highest_longitudinal_frequency_at_gamma_cm-1": 227, "frequencies_at_zone_boundary_cm-1": {"q = (1, 0, 0) ≡ (0, 1, 0)": [-20, 36, 42, 47, 57, 58, 60, 61, 61, 61, 62, 66, 80, 81, 86, 90, 99, 102, 105, 108, 113, 118, 127, 141, 162, 164, 164, 166, 174, 176, 178, 197, 199, 202, 222, 227], "q = (0, 0, 1/2)": [10, 10, 29, 29, 39, 39, 66, 66, 70, 70, 80, 80, 81, 81, 90, 90, 101, 101, 106, 106, 114, 114, 122, 122, 164, 164, 167, 167, 174, 174, 200, 200, 208, 208, 212, 212], "q = (1, 0, 1/2) ≡ (0, 1, 1/2)": [29, 29, 50, 50, 53, 53, 57, 57, 62, 62, 74, 74, 76, 76, 83, 83, 102, 102, 106, 106, 114, 114, 131, 131, 164, 164, 167, 167, 175, 175, 185, 185, 208, 208, 220, 220], "q = (1/2, 1/2, 0)": [43, 47, 53, 56, 58, 61, 65, 69, 73, 79, 85, 85, 86, 89, 90, 92, 92, 94, 109, 110, 126, 128, 130, 132, 148, 162, 164, 165, 176, 180, 182, 193, 195, 201, 210, 216], "q = (1/2, 1/2, 1/2)": [46, 46, 55, 55, 62, 62, 70, 70, 75, 75, 82, 82, 87, 87, 91, 91, 93, 93, 108, 108, 127, 127, 130, 130, 158, 158, 164, 164, 172, 172, 193, 193, 198, 198, 212, 212]}, "dispersion_cm-1": {"(ζ, 0, 0)": {"ζ = 0": [0, 0, 0, 30, 40, 49, 50, 57, 75, 76, 76, 80, 83, 84, 90, 92, 96, 101, 108, 109, 113, 116, 120, 123, 160, 164, 166, 173, 173, 177, 199, 200, 201, 205, 211, 218], "ζ = 1/2*": [42, 48, 57, 58, 59, 60, 62, 64, 71, 85, 86, 86, 87, 89, 90, 90, 91, 94, 108, 110, 126, 129, 129, 132, 148, 162, 164, 165, 176, 181, 182, 193, 195, 205, 206, 216], "ζ = 1": [-20, 36, 42, 47, 57, 58, 60, 61, 61, 61, 62, 66, 80, 81, 86, 90, 99, 102, 105, 108, 113, 118, 127, 141, 162, 164, 164, 166, 174, 176, 178, 197, 199, 202, 222, 227]}, "(0, ζ, 0)": {"ζ = 0": [0, 0, 0, 30, 40, 49, 50, 57, 75, 76, 76, 80, 83, 84, 90, 92, 96, 102, 108, 109, 113, 116, 123, 133, 162, 164, 164, 166, 173, 175, 177, 199, 205, 205, 211, 227], "ζ = 1/2*": [-12, 27, 30, 37, 44, 51, 53, 59, 67, 69, 76, 76, 78, 82, 90, 93, 96, 104, 106, 108, 115, 116, 124, 137, 162, 163, 164, 166, 174, 175, 177, 199, 200, 204, 217, 227], "ζ = 1": [-20, 36, 42, 47, 57, 58, 60, 61, 61, 61, 62, 66, 80, 81, 86, 90, 99, 102, 105, 108, 113, 118, 127, 141, 162, 164, 164, 166, 174, 176, 178, 197, 199, 202, 222, 227]}, "(0, 0, ζ)": {"ζ = 0": [0, 0, 0, 33, 40, 49, 50, 57, 75, 76, 76, 80, 83, 84, 92, 96, 99, 101, 102, 108, 113, 116, 120, 123, 160, 164, 164, 171, 173, 175, 199, 200, 202, 205, 211, 218], "ζ = 1/4*": [-5, 15, 17, 30, 41, 41, 56, 64, 74, 75, 77, 80, 82, 84, 89, 94, 100, 101, 103, 107, 113, 115, 121, 123, 163, 164, 164, 170, 173, 174, 198, 201, 205, 206, 210, 216], "ζ = 1/2": [10, 10, 29, 29, 39, 39, 66, 66, 70, 70, 80, 80, 81, 81, 90, 90, 101, 101, 106, 106, 114, 114, 122, 122, 164, 164, 167, 167, 174, 174, 200, 200, 208, 208, 212, 212]}}, "density_of_states": {"bin_width_cm-1": 20, "percent_of_modes": [1, 4, 12, 15, 16, 12, 7, 2, 14, 7, 9, 0], "percent_imaginary": 0.1}, "mean_frequency_cm-1": null, "zero_point_energy_meV_per_atom": null, "vibrational_entropy_J_per_K_mol_atoms": null, "isochoric_heat_capacity_J_per_K_mol_atoms": null}, "ground_state": {"method": "r²SCAN+rVV10", "program": "our DFT code", "energy_above_hull_meV_per_atom": 44, "magnetic_order": "antiferromagnetic"}, "notes_on_the_results": {"notes": ["There are imaginary modes at 1 of the 8 wavevectors that were calculated. The lowest calculated mode is 20i cm⁻¹ at the zone-boundary point q = (1, 0, 0) ≡ (0, 1, 0). It has 59% of its kinetic energy on Te and 29% on Sr, and moves the atoms mostly along c. Sr moves furthest. So the crystal would probably distort at 0 K, unless zero-point motion prevents it. Heat can make such a structure stable, which harmonic phonons can't show.", "The sums over the modes don't count as values, since they need every mode to be real. With every imaginary mode, which is 0.1% of all, taken as a real one of the same size, the sums over the zone give a mean frequency of 116 cm⁻¹, a zero-point energy of 21.6 meV per atom, and at 298 K an entropy of 43.1 and a heat capacity of 24.2 J/(K·mol of atoms). The lowest gap in the spectrum runs from 141 to 148 cm⁻¹.", "The forces are those of its calculated antiferromagnetic order at 0 K.", "The remaining notes are on the crystal's structure and ground state.", "The ground state's band edges weren't searched for again with spin–orbit coupling, so its gap with that may be too wide."]}, "run_times": {"this_property": ["Our DFT code, r²SCAN+rVV10 single point, 97 runs (spin-polarised): from 40 s (24 atoms, 32 k-points) to 2.2 min (48 atoms, 16 k-points) on 16 vCPUs (AMD EPYC), summing to 2.4 h.", "Our DFT code, PBEsol+U single point (24 atoms, 12 k-points, spin-polarised): 34 s on 4 vCPUs (AMD EPYC).", "Our DFT code, PBEsol+U single point (24 atoms, 60 k-points, spin-polarised): 23 s on 16 vCPUs (AMD EPYC).", "Our DFT code, PBEsol+U relaxation (24 atoms, 12 k-points, spin-polarised, 5 steps): 17 s on 16 vCPUs (AMD EPYC).", "Our DFT code, PBEsol+U single point with band energies, 3 runs (24 atoms, 60 k-points, spin-polarised): from 40 s (bands at 20 k-points) to 86 s (bands at 69 k-points) on 16 vCPUs (AMD EPYC), summing to 2.9 min.", "Our DFT code, PBEsol+U DFPT permittivity and Born charges with their ground state (24 atoms, 20 k-points, further k-points of its own for the field's response, spin-polarised): 5.3 min on 16 vCPUs (AMD EPYC).", "phonopy, phonon spectrum and thermal properties from given force constants (12 atoms): 6 s on 4 vCPUs (Intel Xeon).", "phonopy, phonon density of states from given force constants (12 atoms): 2 s on 4 vCPUs (Intel Xeon).", "phonopy, phonon dispersion from given force constants (12 atoms): 1 s on 4 vCPUs (Intel Xeon).", "Together these used 40 vCPU-hours."]}}